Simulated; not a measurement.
{"formula": "Y2CoRhAl", "space_group": "Imm2", "property": "orbital make-up of the electronic states", "method": {"name": "r²SCAN, with Löwdin's projections of the states", "program": "our DFT code", "known_error": "In our tests on 61 crystals, our DFT code and VASP agreed within 0.05 eV on a centre and 1 point on a share nine times in ten, but another choice of orbitals often changes a share by 10 to 60% of itself, and typically moves a centre by 0.1 eV, or by 0.3 for an early metal's d and 0.7 for a metal's p."}, "notes": ["Our DFT code projects the states on free atoms' orbitals, made orthogonal by Löwdin's method, and our own script averages over energy, so counts and shares are approximate.", "A shell's centre is the mean energy of the middle 80% of its filled states, over all its element's atoms, and its marks are the means around their 10% and 90% points. Its count includes its share of the bonds, so a formally empty shell has one too.", "Energies are from the Fermi level, and states are counted down to −12 eV, or −17 for Y 4d and Al 3p. A shell may have gaps between its marks, so its centre is a mean and needn't be a level. Weight in a distant band can pull a mark far out, and the centre too.", "Densities of states are of both spins, and are converged to about 5%, except beside narrow peaks and in dips. Those at the Fermi level are averaged over about 0.1 eV, so beside a steep edge they take in its tail.", "The rest of the states lies in shells that aren't named, such as most elements' outer s, or in no orbital, as between the atoms. Most metals' empty p shells aren't projected on, so their neighbours' counts and shares take in part of that weight.", "The d shell of Y is wide enough to take in part of the neighbours' states, so its weight in the filled states and at the Fermi level can be too high.", "The remaining notes are on the crystal's structure and ground state.", "r²SCAN puts the magnetic metals Cr, Fe and Co too low in energy beside many of their compounds, so one that has been made can seem unstable, most of all where that element is among its competing phases."], "caution": "The crystal's structure or ground state is in some doubt; see the notes after the results.", "structure": {"cell": {"a": 4.015, "b": 8.463, "c": 5.718}, "sites": [["Y", "4d", 0, 0.3009, 0], ["Co", "2a", 0, 0, 0.2525], ["Rh", "2a", 0, 0, 0.7368], ["Al", "2b", 0, 0.5, 0.5101]], "relaxed_in": "r²SCAN", "starting_structure": "a calculated one from the Open Quantum Materials Database"}, "values": {"filled_shells": {"Y 4d": {"electrons_per_atom": 2.0, "centre_eV": -2.21, "lower_mark_eV": -4.6, "upper_mark_eV": -0.5}, "Co 3d": {"electrons_per_atom": 7.9, "centre_eV": -1.63, "lower_mark_eV": -2.9, "upper_mark_eV": -0.6}, "Rh 4d": {"electrons_per_atom": 8.5, "centre_eV": -2.65, "lower_mark_eV": -3.7, "upper_mark_eV": -1.3}, "Al 3p": {"electrons_per_atom": 2.3, "centre_eV": -2.78, "lower_mark_eV": -4.4, "upper_mark_eV": -0.6}}, "states_at_the_fermi_level_per_eV_per_atom": 0.53, "mean_states_per_eV_per_atom_in_ranges_from_the_fermi_level": {"−1.5 to 0 eV": 0.98, "−0.3 to 0 eV": 0.49, "0 to 0.3 eV": 0.72, "0 to 1.5 eV": 0.81}, "shares_at_the_fermi_level_percent": {"Y 4d": 35, "Co 3d": 24, "Al 3p": 16, "Rh 4d": 11, "the rest": 14}, "states_at_the_fermi_level_per_eV_per_atom_of_its_element": {"Y 4d": 0.47, "Co 3d": 0.64, "Rh 4d": 0.29, "Al 3p": 0.41}}, "ground_state": {"method": "r²SCAN", "program": "our DFT code", "energy_above_hull_meV_per_atom": 38, "magnetic_order": "antiferromagnetic"}, "notes_on_the_results": {"notes": ["Within 1.5 eV of the Fermi level the density of states, per eV and atom and averaged over about 0.1 eV, is highest (1.45) at −1.20 eV. Within 1.5 eV of the Fermi level it is lowest (0.46) at −0.10 eV.", "The remaining notes are on the crystal's structure and ground state.", "Only some starts reach its moments, and DFT often gives such a metal moments that the real one lacks, so this one's may not be real."]}, "run_times": {"this_property": ["Our DFT code, r²SCAN single point with density of states, 2 runs (10 atoms, 294 k-points, 1,690-point k-mesh for the density of states, spin-polarised): 3.0 to 3.5 min each on 16 vCPUs (AMD EPYC)."]}}